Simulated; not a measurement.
{"formula": "C21H40N8O11", "space_group": "P1", "property": "effective masses", "method": {"name": "r²SCAN+rVV10 without spin–orbit coupling or phonons, as the bare bands' conductivity masses, averaged over each edge's carriers at 300 K", "program": "The DFT code and BoltzTraP2 26.3.1"}, "notes": ["A carrier's mass is the harmonic mean over directions.", "The distance to the next band is the least at one k-point, among the states within 0.1 eV of the edge.", "A density-of-states mass gives the effective density of states at 300 K, and can lie under the conductivity mass where a band isn't parabolic.", "Values are capped at 50 mₑ. A heavier mass is only rough, and the interpolation's noise can make it far too light.", "Coordinates of k are in the reciprocal axes of the conventional cell.", "The remaining notes are on the crystal's structure and ground state.", "In a crystal of molecules, the gap in r²SCAN+rVV10 was typically 35 to 45% narrower than by G₀W₀ in our tests."], "values": {"electron_mass_mₑ": "over 50", "electron_masses_by_direction_mₑ": {"at 5° from the normal to the ac plane": 32, "at 5° from a": "over 50", "normal to the ab plane": "over 50"}, "electron_density_of_states_mass_mₑ": 14, "effective_density_of_conduction_states_at_300_K_per_cm3": 1.3e+21, "conduction_bottom_at": "zone-boundary point k = (0, 0.5, 0)", "distance_to_the_next_conduction_band_eV": 0.01, "hole_mass_mₑ": "over 50", "hole_masses_by_direction_mₑ": {"along a": 26, "at 7° from the normal to the ab plane": "over 50", "at 5° from the normal to the ac plane": "over 50"}, "hole_density_of_states_mass_mₑ": 15, "effective_density_of_valence_states_at_300_K_per_cm3": 1.4e+21, "valence_top_at": "zone-boundary point k = (0, 0, 0.5)", "distance_to_the_next_valence_band_eV": 0.24}, "structure": {"cell": {"a": 7.437, "b": 8.992, "c": 10.314, "alpha": 86.31, "beta": 78.66, "gamma": 79.66}, "sites": [["C", "1a", 0, 0, 0], ["C", "1a", -0.007, 0.6108, 0.3352], ["C", "1a", 0.1513, 0.6359, 0.5136], ["C", "1a", 0.1747, 0.5912, 0.6525], ["C", "1a", 0.3104, 0.2122, 0.136], ["C", "1a", 0.3247, 0.2358, 0.3757], ["C", "1a", 0.3799, 0.5867, 0.9864], ["C", "1a", 0.3837, 0.1331, 0.2563], ["C", "1a", 0.4008, 0.3237, 0.9129], ["C", "1a", 0.4465, 0.9215, 0.6554], ["C", "1a", 0.4792, 0.4712, 0.8853], ["C", "1a", 0.4753, 0.2206, 0.7949], ["C", "1a", 0.4813, 0.3284, 0.3583], ["C", "1a", 0.6032, 0.9709, 0.7103], ["C", "1a", 0.6546, 0.2107, 0.3141], ["C", "1a", 0.6929, 0.0009, 0.1561], ["C", "1a", 0.7334, 0.8337, 0.7526], ["C", "1a", 0.8345, 0.5351, 0.3129], ["C", "1a", 0.9059, 0.9802, 0.1434], ["C", "1a", 0.9411, 0.7806, 0.3113], ["C", "1a", 0.9459, 0.156, 0.9427], ["H", "1a", -0.0082, 0.2804, 0.7729], ["H", "1a", 0.0522, 0.7519, 0.1163], ["H", "1a", 0.0495, 0.5586, 0.7131], ["H", "1a", 0.1087, -0.0169, 0.5996], ["H", "1a", 0.1197, 0.5694, 0.2639], ["H", "1a", 0.1447, 0.1073, 0.7788], ["H", "1a", 0.1512, 0.9745, 0.9912], ["H", "1a", 0.2116, 0.6849, 0.6981], ["H", "1a", 0.1865, 0.302, 0.3777], ["H", "1a", 0.2495, 0.3481, 0.9213], ["H", "1a", 0.2875, 0.4941, 0.6493], ["H", "1a", 0.3214, 0.1663, 0.4665], ["H", "1a", 0.3285, 0.0273, 0.2745], ["H", "1a", 0.4308, 0.7378, 0.1085], ["H", "1a", 0.4039, 0.81, 0.501], ["H", "1a", 0.4554, 0.5177, 0.7886], ["H", "1a", 0.4663, 0.4172, 0.2814], ["H", "1a", 0.4873, 0.381, 0.4491], ["H", "1a", 0.5337, 0.0328, 0.9132], ["H", "1a", 0.5759, 0.2364, 0.0461], ["H", "1a", 0.6287, 0.6265, 0.0232], ["H", "1a", 0.6288, 0.4497, 0.8827], ["H", "1a", 0.6327, 0.8494, 0.4899], ["H", "1a", 0.6651, 0.7755, 0.8392], ["H", "1a", 0.6815, 0.0322, 0.6301], ["H", "1a", 0.7064, 0.151, 0.3988], ["H", "1a", 0.7043, 0.581, 0.378], ["H", "1a", 0.7223, 0.3272, 0.6242], ["H", "1a", 0.7664, 0.2578, 0.25], ["H", "1a", 0.7804, 0.7552, 0.6719], ["H", "1a", 0.8556, 0.8691, 0.7763], ["H", "1a", 0.8166, 0.5509, 0.2103], ["H", "1a", 0.875, 0.4336, 0.9833], ["H", "1a", 0.868, 0.4145, 0.3352], ["H", "1a", 0.9146, 0.2292, 0.5786], ["H", "1a", 0.9444, 0.0597, 0.2038], ["H", "1a", 0.9638, 0.9178, 0.9399], ["H", "1a", 0.9539, 0.4995, 0.5244], ["H", "1a", 0.998, 0.5591, 0.9732], ["H", "1a", 0.9891, 0.9691, 0.4933], ["O", "1a", 0.0215, 0.0404, 0.5481], ["O", "1a", 0.1426, 0.2356, 0.1356], ["O", "1a", 0.2068, 0.6182, 0.0087], ["O", "1a", 0.2459, 0.7207, 0.4413], ["O", "1a", 0.2828, 0.9382, 0.7173], ["O", "1a", 0.4798, 0.2743, 0.6808], ["O", "1a", 0.6243, 0.9237, 0.0896], ["O", "1a", 0.8145, 0.2479, 0.0019], ["O", "1a", 0.8587, 0.8676, 0.4012], ["O", "1a", 0.8544, 0.332, 0.6053], ["O", "1a", 0.8786, 0.54, 0.9591], ["N", "1a", 0.0226, 0.5775, 0.4687], ["N", "1a", 0.0435, 0.189, 0.8255], ["N", "1a", 0.4399, 0.2535, 0.0363], ["N", "1a", 0.4867, 0.6513, 0.0472], ["N", "1a", 0.4986, 0.8564, 0.5393], ["N", "1a", 0.532, 0.0732, 0.819], ["N", "1a", 0.587, 0.1044, 0.2396], ["N", "1a", 0.9756, 0.8269, 0.1854]], "relaxed_in": "r²SCAN+rVV10", "starting_structure": "a measured one from the Crystallography Open Database"}, "ground_state": {"method": "r²SCAN+rVV10", "program": "dft", "energy_above_hull_meV_per_atom": 109, "magnetic_order": "none"}, "notes_on_the_results": {"notes": ["Electrons, whose edge lies at the zone-boundary point k = (0, 0.5, 0): 31.7 mₑ at 5° from the normal to the ac plane, 58 at 5° from a and 210 normal to the ab plane, with a harmonic mean of 56. Their density-of-states mass, with all bands and valleys, is 13.9 mₑ. At the edge's own wavevector, the next band lies 0.12 eV higher. Among the states within 0.1 eV of the edge, that vertical distance falls to about 0.01 eV.", "Holes, whose edge lies at the zone-boundary point k = (0, 0, 0.5): 26.3 mₑ along a, 490 at 7° from the normal to the ab plane and 650 at 5° from the normal to the ac plane, with a harmonic mean of 72. Their density-of-states mass, with all bands and valleys, is 14.9 mₑ. At the edge's own wavevector, the next band lies 0.27 eV lower. Among the states within 0.1 eV of the edge, that vertical distance falls to about 0.24 eV.", "The remaining notes are on the crystal's structure and ground state.", "Its volume ends 5% smaller than in the measured structure from which it began. The calculation leaves out thermal and zero-point expansion."], "on_the_method": {"known_error": "We have no test on crystals of molecules or on bands as narrow as its electrons' and holes', whose masses depend strongly on the functional, and whose real carriers often hop as small polarons."}}, "run_times": {"this_property": ["r²SCAN+rVV10 single point with band energies, 4 runs (80 atoms, 18 k-points): from 35 s (bands at 40 k-points) to 3.6 min (bands at 320 k-points) on 16 vCPUs, summing to 7.0 min.", "BoltzTraP2, band interpolation and Boltzmann transport (80 atoms, 9 bands, 46 irreducible k-points): 3 s on 4 vCPUs (AMD EPYC).", "Together these used 1.9 vCPU-hours."]}}